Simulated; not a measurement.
{"formula": "NbPd8Cu2", "space_group": "C2/m", "property": "relaxed structure and formation energy", "method": {"name": "r²SCAN", "program": "dft", "known_error": "On alloys and other crystals with few anions or none in our tests, it missed measured formation enthalpies by 0.05 eV per atom and volumes by 1.5% on average. Its competing phases and elements may have used any of our builds. Put on one zero, their energies agreed within 0.13 meV per atom in nine of ten, but about one magnetic run in fifty ended in another state."}, "notes": ["A learned potential took the relaxation's first steps, and DFT finished it. No distortion of lower symmetry was looked for, except any that an order of spins or orbitals brings, so the crystal may be unstable against one.", "The hull is built from a list of measured and predicted phases of these elements, in the same method. Most of those were relaxed by a learned potential and then loosely by DFT, which in a few left the potential's cell as it was.", "In our tests the cohesive energies of 22 transition metals missed by 0.4 eV per atom on average, and a compound carries its elements' errors in proportion.", "The states at the Fermi level are averaged over about 0.1 eV.", "A label such as Pd1 counts that element's sites, in the structure's order.", "The formation energy is relative to bcc Nb, fcc Pd (ferromagnetic in r²SCAN, unlike the real metal; the moments lower that metal by about 10 meV per Pd atom) and fcc Cu.", "Our list of phases has no other structure of this formula, so none was compared."], "structure": {"cell": {"a": 13.775, "b": 3.959, "c": 6.103, "beta": 106.23}, "sites": [["Nb", "2a", 0, 0, 0], ["Pd", "4i", 0.0964, 0, 0.4549], ["Pd", "4i", 0.1814, 0, 0.9186], ["Pd", "4i", 0.3609, 0, 0.8107], ["Pd", "4i", 0.4545, 0, 0.2701], ["Cu", "4i", 0.274, 0, 0.3643]], "relaxed_in": "r²SCAN", "before_relaxation": {"source": "a calculated one from the Alexandria database", "space_group": "C2/m", "cell": {"a": 13.956, "b": 3.998, "c": 6.173, "beta": 106.09}, "sites": [["Nb", "2a", 0, 0, 0], ["Pd", "4i", 0.0959, 0, 0.4548], ["Pd", "4i", 0.1816, 0, 0.9177], ["Pd", "4i", 0.3615, 0, 0.8119], ["Pd", "4i", 0.4545, 0, 0.2701], ["Cu", "4i", 0.2738, 0, 0.3641]]}}, "values": {"formation_energy_eV_per_atom": -0.239, "energy_above_hull_meV_per_atom": 21, "cohesive_energy_eV_per_atom": 4.51, "band_gap_eV": 0.0, "states_at_fermi_level_per_eV_per_atom": 0.41, "unenhanced_sommerfeld_coefficient_mJ_per_K2_per_mol_of_atoms": 0.96, "density_g_per_cm3": 11.13, "volume_Å3_per_atom": 14.53, "magnetic_order": "none", "dimensions_of_bonding": 3, "is_polar": false, "nearest_neighbours_Å": {"Pd–Cu": 2.65, "Nb–Pd": 2.68}, "neighbours": {"Nb": "12 Pd at 2.68 to 2.77 Å [cuboctahedron]", "Pd1": "3 Cu (1 at 2.65 and 2 at 2.69 Å), 1 Nb at 2.72 Å and 8 Pd at 2.72 to 2.86 Å [cuboctahedron]", "Pd2": "3 Cu (1 at 2.66 and 2 at 2.80 Å), 1 Nb at 2.68 Å and 8 Pd (3 at 2.73, 3 at 2.74 and 2 at 2.75 Å) [cuboctahedron]", "Pd3": "3 Cu (1 at 2.65 and 2 at 2.72 Å), 7 Pd (3 at 2.72, 1 at 2.73 and 3 at 2.74 Å) and 2 Nb at 2.77 Å [cuboctahedron]", "Pd4": "1 Cu at 2.70 Å, 9 Pd at 2.72 to 2.81 Å and 2 Nb at 2.76 Å [cuboctahedron]", "Cu": "10 Pd at 2.65 to 2.80 Å and 2 Cu at 2.78 Å [cuboctahedron]"}, "shortest_distances_of_other_pairs_Å": {"Nb–Cu": 3.81, "Nb–Nb": 3.96}, "lowest_mixture_of_other_formulas": [{"formula": "NbPd6Cu", "space_group": "P4/mmm", "share_of_atoms": 0.485, "formation_energy_eV_per_atom": -0.305, "structure_is_by_analogy": true}, {"formula": "NbPd8", "space_group": "I4/mmm", "share_of_atoms": 0.273, "formation_energy_eV_per_atom": -0.299, "structure_is_from": "OQMD"}, {"formula": "PdCu", "space_group": "Pm-3m", "share_of_atoms": 0.242, "formation_energy_eV_per_atom": -0.124, "structure_is_from": "the Materials Project"}], "energy_above_that_mixture_meV_per_atom": 21}, "notes_on_the_results": {"notes": ["The relaxed crystal is itself among the listed phases, one from Alexandria.", "No lower state came from starting with parallel or opposed spins."]}, "run_times": {"relaxation_and_ground_state": ["The learned potential PET-MAD, first guess at the structure, which DFT may not use (11 atoms): 14 s on 4 vCPUs (AMD EPYC).", "r²SCAN single point, 5 runs (11 atoms): from 30 s (225 k-points, light settings) to 39 s (288 k-points, light settings) on 4 vCPUs (Intel Xeon), summing to 2.8 min.", "r²SCAN single point, 8 runs: from 11 s (11 atoms, 225 k-points, spin-polarised, light settings) to 59 s (22 atoms, 120 k-points, spin-polarised, light settings) on 16 vCPUs, summing to 3.8 min.", "r²SCAN relaxation (11 atoms, 240 k-points, 5 steps): 24 s on 16 vCPUs (Intel Xeon).", "r²SCAN single point with band energies (11 atoms, 336 k-points, bands at 404 k-points): 12 s on 16 vCPUs (AMD EPYC).", "Together these used 82 vCPU-minutes."]}}